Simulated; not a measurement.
{"formula": "Ca2Au3GaAl4", "space_group": "P-4m2", "property": "surface energy and work function", "of": {"face": "(0 0 1)", "terminations": ["Ca, with Au at 1.29 Å beneath it as cut", "Al, with AuGa at 1.47 Å beneath it as cut"]}, "method": {"name": "r²SCAN on a slab", "program": "dft", "known_error": "In our r²SCAN tests, work functions were 0.2 eV too low on average and up to 0.7 (37 faces of 16 crystals), and five elements' mean surface energies within 21% of measurement; compounds' are untested."}, "notes": ["The surface stress is rough: in our test on one face of a metal, it went from 0.8 to 1.9 N/m with the mesh and the thickness.", "The cut breaks 21.6 Ca–Al (3.28 Å), 10.8 Ca–Au (3.44 Å), 10.8 Ca–Ga (3.44 Å) and 5.4 Au–Al (2.50 Å) bonds per nm², for the two new faces together.", "The slab's two sides differ, so its energy and stress are their means, and any pair of numbers is in the order of the terminations.", "The slab is bare and stoichiometric. A learned potential (PET-OMat) chose its cut and starting positions, from which r²SCAN relaxed it, with its middle held. A reconstruction may have been missed, and no other thickness was tried.", "The values leave out spin–orbit coupling."], "values": {"mean_surface_energy_J_per_m2": 1.23, "work_function_eV": [2.49, 3.91], "mean_tensile_surface_stress_averaged_over_directions_N_per_m": 0.2, "outer_atoms_move_out_from_slab_middle_A": [{"Ca": -0.29}, {"Al": -0.11}]}, "structure": {"cell": {"a": 4.303, "c": 10.795}, "sites": [["Ca", "2g", 0, 0.5, 0.2482], ["Au", "1a", 0, 0, 0], ["Au", "2g", 0, 0.5, 0.6326], ["Ga", "1b", 0.5, 0.5, 0], ["Al", "1c", 0.5, 0.5, 0.5], ["Al", "1d", 0, 0, 0.5], ["Al", "2g", 0, 0.5, 0.8641]], "relaxed_in": "r²SCAN", "starting_structure": "a calculated one from the Alexandria database", "slab": {"atoms": 10, "thickness_A": 10.8, "surface_cell": {"a": 4.3, "b": 4.3, "gamma": 90.0}}}, "ground_state": {"method": "r²SCAN", "program": "dft", "energy_above_hull_meV_per_atom": 25, "magnetic_order": "none"}, "notes_on_the_results": {"notes": ["Another cut of this face gives 1.26 J/m², as the mean of its two sides."]}, "run_times": {"this_property": ["The learned potential PET-OMat, first guess at the structure, which DFT may not use (10 atoms): 11 s on 4 vCPUs (AMD EPYC).", "The learned potential PET-OMat, screening and relaxations of candidate slabs, 3 runs (at most 112 atoms): from 32 s (1 face) to 5.7 min (13 faces) on 16 vCPUs (AMD EPYC), summing to 6.9 min.", "r²SCAN relaxation in a fixed cell, 4 runs (cell with vacuum): from 15 s (10 atoms, 81 k-points, 4 steps) to 99 s (30 atoms, 36 k-points, 4 steps) on 16 vCPUs, summing to 3.4 min.", "r²SCAN single point, 5 runs: from 16 s (10 atoms, 1,183 k-points) to 72 s (40 atoms, 45 k-points, cell with vacuum) on 16 vCPUs (AMD EPYC), summing to 3.7 min.", "r²SCAN single point, 2 runs (10 atoms, 169 k-points, cell with vacuum): 29 to 30 s each on 4 vCPUs (AMD EPYC).", "Together these used 3.8 vCPU-hours.", "These runs were for 4 cuts of its faces together."]}}